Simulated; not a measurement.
{"formula": "FrHg3Cl7", "space_group": "C2/m", "property": "refractive index and optical absorption", "method": {"name": "r²SCAN+rVV10 by independent particles, moved to HSE06's gap, without excitons, local fields, phonons or spin–orbit coupling", "program": "dft", "known_error": "In our tests on 54 crystals with direct gaps over 1.2 eV, it missed the refractive index measured below the gap by 3% on average, while Abbe numbers were about a quarter too high, and absorption near the edge was often only half the measured."}, "notes": ["If p, d or f levels of Hg form a band edge, spin–orbit coupling mixes them, which can brighten a weak or forbidden transition, though not one that parity forbids, and can shrink the spread between polarisations.", "The onsets share the error of HSE06's gap. In our tests on 150 semiconductors to which it gave 1 to 4 eV, HSE06 missed the measured gap by 0.3 eV on average, and was up to about 1 eV too narrow in ionic ones.", "The remaining notes are on the crystal's structure and ground state.", "Nearly all the compounds of Fr from which the hull is built are copies of like elements' compounds, so a missing competing phase is likelier than usual.", "The gap of a halide in r²SCAN+rVV10 is typically 25 to 35% too narrow, by our tests."], "caution": "Some of these results are doubtful; see the notes after them.", "values": {"refractive_index_at_long_wavelengths": 1.93, "electronic_permittivity": 3.72, "refractive_index_at_589_nm": 1.98, "refractive_index_at_589_nm_by_polarisation": {"at 39° from a": 1.84, "along b": 1.96, "at 37° from c": 2.15}, "birefringence_at_long_wavelengths": 0.279, "birefringence_at_589_nm": 0.31, "abbe_number": 23, "onset_of_direct_absorption_at_1_per_μm_eV": 3.67, "onset_above_band_gap_eV": 0.22, "onset_of_direct_absorption_at_10_per_μm_eV": 4.24, "direct_absorption_at_589_nm_per_μm": 0, "efficiency_of_an_ideal_solar_cell_0.5_μm_thick_by_direct_absorption_percent": 0.7}, "structure": {"cell": {"a": 8.752, "b": 10.542, "c": 6.703, "beta": 91.89}, "sites": [["Fr", "2a", 0, 0, 0], ["Hg", "2b", 0, 0.5, 0], ["Hg", "4h", 0, 0.2663, 0.5], ["Cl", "2c", 0, 0, 0.5], ["Cl", "4i", 0.3518, 0, 0.2833], ["Cl", "8j", 0.1716, 0.2909, 0.2341]], "relaxed_in": "r²SCAN+rVV10", "starting_structure": "a guess, made by putting other elements into another crystal's structure, with its cell estimated from like compounds, by learned potentials and a fit to DFT's volumes"}, "ground_state": {"method": "r²SCAN+rVV10", "program": "dft", "energy_above_hull_meV_per_atom": 25, "magnetic_order": "none"}, "notes_on_the_results": {"notes": ["Every transition is moved up by 0.88 eV, which makes the least direct gap 3.54 eV, as in HSE06. The band gap in HSE06 is 3.45 eV, and without phonons nothing is absorbed between the two.", "The transition across r²SCAN+rVV10's least direct gap, at Γ, is weak: its Kane energy 2|p|²/m is 0.45 eV, as a mean over polarisations. The first transition at that point whose mean Kane energy is 1 eV or more lies 0.54 eV higher.", "Some polarisation reaches 1 per μm at 3.58 eV, and at 3.82 eV all of them do, a spread of 0.24 eV. The first polarisation lies at 35° from c and the last at 32° from c, 66° apart.", "Up to 11 eV, the mean ε₂, smoothed by 0.1 eV, has 5 peaks, of which the lowest in energy and the most prominent are 1.5 at 4.4 eV, 2.0 at 5.0 eV, 3.8 at 6.7 eV and 5.4 at 7.9 eV.", "Spin–orbit coupling, which is left out, narrows the least direct gap by 0.06 eV, and may move the onsets by as much.", "The remaining notes are on the crystal's structure and ground state.", "The crystal's strongest bonds, judged by their lengths, formed layers before its relaxation, and now form a three-dimensional network."]}, "run_times": {"this_property": ["HSE06 single point with band energies (11 atoms, 36 k-points, bands at 6 k-points): 21 s on 32 vCPUs (Intel Xeon).", "r²SCAN+rVV10 single point with independent-particle optics, 2 runs (11 atoms, 64 k-points): 30 s (1 k-point for the optics, 24 empty bands) and 20 min (56 empty bands, k·p interpolation between the k-points) on 4 vCPUs (Intel Xeon).", "Together these used 93 vCPU-minutes."]}}